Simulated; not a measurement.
{"film": "amorphous Ga–Zn oxide (Ga:Zn = 2:1)", "defect": "an oxygen vacancy", "series": "Oxygen vacancies in amorphous Ga–Zn oxide (Ga:Zn = 2:1), from site to site", "method": "Plane-wave PAW DFT in our DFT code, at the one k-point (¼, ¼, ¼) and at the film's own fixed lattice. r²SCAN found the structures, with the middle of a smooth cutoff at 330 eV in the searches and then at 540 eV. HSE06, DD-PBE0 and HISS are single points at those structures, at 510 eV. DD-PBE0 has 1/ε∞ = 0.313 of exact exchange, by the film's calculated ε∞, and HISS is a double range-separated hybrid. An even number of electrons was relaxed without spin, and then tested for a lower magnetic state in r²SCAN, but in the hybrids only at saddles with a narrow gap. \"HSE06, relaxed\" is no single point, but has each structure converged again in HSE06. At each charge DFT relaxed starting structures about the site, and for a full shell that stayed there a learned potential proposed more. The lowest form at the site was taken, which needn't be the lowest in the cell. Where hops were searched, it then settled, step by step, into any lower minimum that it reaches with its electrons kept, either over less than 0.2 eV or, if that minimum is no hop away, by a way no higher than its lowest hop. Values are for the settled form unless they say otherwise. A vacancy lies at that O site of the perfect film which is left over when all O are matched to those by the least movement, so it can move while trapped electrons stay on some of the same metals. An ionised one often settles at another site, and its main level then includes that move. Annealing, which wasn't done, would let an ionised one find lower sites and the glass close up further about it, and so raise its levels. A formation energy has the Fermi level at the conduction edge, counts O from ½O₂ and H from ½H₂ at rest, and has Kumagai and Oba's correction for a charge's images. A level (q/q′) is the Fermi level at which those charges tie. Levels are counted from the same method's conduction edge in the perfect cell, with its atoms at rest, so a negative one is in the gap and a positive one in the band. That edge is at Γ, from a 2×2×2 mesh. Electrons that spread over more than a quarter of the atoms are the band's, and give no value. Atoms' shares and charges, lengths and harmonic wavenumbers are r²SCAN's. A free energy adds the ideal gas and three modes for each atom that comes or goes, and no other change in the film's vibrations or edges. To see whether the glass itself had relaxed, each full shell's form was undone, with any missing O put back in the best of up to 25 holes. A form one hop away wasn't, and may include such a gain. It's the end of one of the lowest few hops, and others may end lower. In, Ga and Zn count as bonded to O within 2.65, 2.35 and 2.5 Å, and to H within 2.45, 2.2 and 2.25. A bond to O is broken or made if it passes that by 0.15 Å on both sides. Coordinates are in Å from the O, the vacant site, the H or the middle of two H.", "film's_making": "The film is modelled by 8 cubic, periodic and stoichiometric cells of 168 atoms, with no surface and no hydrogen of their own. A learned potential cooled each from a melt, at 10 K/ps from 1,900 to 700 K, at no pressure. r²SCAN relaxed the cells to zero pressure, though a cube keeps a shear stress of about 1 GPa, and aged them: it put a vacancy (neutral, and +2) or a proton at each O, or a hydride beside each metal atom, relaxed, undid that and relaxed again, and kept any form that was over 0.04 eV lower with no O–O or metal–metal bond. A wider search can still find lower ones. A sputtered or ALD film isn't made so, and its structure may differ.", "known_errors": "At 34 sites r²SCAN's search was repeated with twice the effort and another seed. Of their 60 forms, 49 kept their energy within 0.05 eV. Seven came out lower, by up to 0.4 eV (about 30% of r²SCAN's gap), and four higher, by up to 0.75. Forms in five compositions were relaxed again in cells eight times as large, in r²SCAN at the lower cutoff and with no new search. Some bare vacancies then gave their electrons to the band, and fell by 0.4 to 1.5 eV (30% of r²SCAN's gap or more), so the small cell can hold forms that a film wouldn't. They were all three neutral ones whose filled level lay within 0.3 eV of the conduction edge, three of 13 from there to 0.7, and seven of nine at +1 within 0.6, but none of 13 deeper forms. With electrons kept at the defect, 39 levels moved by 0.05 eV (root mean square; 4% of that gap), and 81 formation energies by 0.06, but 20 others, in which more than five atoms move over 0.5 Å, by 0.18 (15%). At the same structures, 16 r²SCAN levels differed in VASP by 0.04 eV, and 40 formation energies by 0.07 (root mean squares; 3 and 5% of the gap). From each method's conduction edge, 29 levels lay on average 0.57 eV higher in r²SCAN than in the RPA with G₀W₀'s edge, and 0.40 higher in HSE06 (19 and 14% of G₀W₀'s gap). DD-PBE0's and HISS's differed from the RPA's by 2 and 5% of it (root mean squares), though their gaps are 17% wider. Where the ionised vacancy barely stays at its site, how far it settles depends on the search. ", "lab_check": "We found no measured thermodynamic level or formation energy of this defect in an amorphous film, so those and their trends with composition are unchecked. In crystalline ZnO, each method makes the vacancy deep, with no stable +1 charge, as is observed. Its filled level's depth there was 32% (1.0 eV) less than its absorption peak's energy in HSE06, which misses our bar of 0.8 eV, and 9 to 11% less in DD-PBE0 and HISS. With no bar set, 53 neutral vacancies' filled levels in amorphous InGaZnO₄ were compared with the mean optical depths of states in two sorts of transistor, which were put down to vacancies only by comparison with DFT. On average HSE06's were 17 and 31% too shallow, DD-PBE0's 36 and 13% too deep, and HISS's within 15%. HSE06's gap of amorphous InGaZnO₄ is 21% under measured ones, and DD-PBE0's and HISS's are 8 to 9% over.", "cell": {"atoms": "Ga48 Zn24 O96", "side_Å": 12.79, "film's_density_g/cm³": 5.08}, "site": "cell 5, site 164 (Ga2Zn), an O that was chosen at random, apart from its cell's others", "that_O_in_the_perfect_film": {"its_metals_(and_how_many_O_each_has)": "Ga at 1.82 Å (4 O), Ga at 1.84 Å (4 O), Zn at 1.95 Å (5 O)", "Bader_charge_e": -1.32, "electron's_potential_energy_over_the_mean_at_O_eV": -0.01, "atoms_within_3.5_Å_xyz": "O 0.00 0.00 0.00; Ga -0.65 1.52 -0.77; Ga 1.50 -0.98 0.39; Zn -1.31 -1.38 0.46; O 0.47 -2.52 0.56; O 2.18 0.27 1.62; O 0.42 2.87 -0.22; O -2.67 -0.64 -1.03; O -0.14 -1.69 -2.41; O -1.01 1.16 -2.53; Zn 1.23 2.25 1.49; O -2.28 2.00 -0.01; O -2.45 0.00 1.87; Ga -1.62 -0.60 -2.57; O 0.18 1.29 2.99; O 3.06 -1.65 -0.38"}, "cell's_gap_eV": {"r²SCAN": 2.04, "HSE06": 3.27, "DD-PBE0": 4.62, "HISS": 4.23, "HSE06, relaxed": 3.29}, "calculated_static_permittivity_in_the_correction": 10.4, "charges": [{"charge": "+2", "starting_structures": "28, of which 3 went to another place or bonding", "film's_change": {"furthest_move": "O by 1.18 Å", "move_over_0.5_Å": "4 O, 1 Zn and 3 Ga", "bonds_broken": "3 Ga–O and 3 Zn–O", "bonds_made": "5 Ga–O and 1 Zn–O"}, "atoms_within_3.5_Å_xyz": "Ga -1.11 1.49 -0.92; Zn -1.33 -1.37 0.90; O -2.00 -0.30 -0.76; O 0.41 -2.16 0.70; Ga 1.95 -1.23 1.07; O 0.23 2.53 -0.24; O 2.27 0.57 1.11; Zn 1.11 2.11 1.46; O -0.01 -1.62 -2.40; O -2.39 0.02 1.92; Ga -1.51 -0.65 -2.61; O -1.08 1.16 -2.70; O 0.15 1.11 3.00; O -2.53 2.12 0.01; Zn 0.22 -3.14 -1.14", "formation_energy_eV": {"r²SCAN": 4.59, "HSE06": 4.9, "DD-PBE0": 6.06, "HISS": 5.87, "HSE06, relaxed": 4.93}, "of_which_the_images'_correction_in_r²SCAN_eV": 0.46, "a_lower_form_one_hop_away": {"hop": "the vacancy moves", "barrier_in_r²SCAN_eV": 0.71, "formation_energy_eV": {"r²SCAN": 3.94, "HSE06": 4.33, "DD-PBE0": 5.54, "HISS": 5.41, "HSE06, relaxed": 4.35}}}, {"charge": "+1", "starting_structures": "5, of which 1 gave electrons to the conduction band", "trapped_electrons": {"of_the_highest_filled_level": "Ga with 3 O has 36% (and gains 0.55 e), Zn with 4 O has 9% (and gains 0.09 e)", "closest_of_those_metals": "Ga–Zn at 3.06 Å, against 3.21 in the perfect film"}, "film's_change": {"furthest_move": "O by 1.23 Å", "move_over_0.5_Å": "3 O, 2 Ga and 1 Zn", "bonds_broken": "2 Ga–O and 2 Zn–O", "bonds_made": "3 Ga–O"}, "trapped_electrons'_Kohn–Sham_level_eV": {"r²SCAN": -1.03, "HSE06": -1.68, "DD-PBE0": -2.86, "HISS": -2.32, "HSE06, relaxed": -1.72}, "formation_energy_eV": {"r²SCAN": 4.54, "HSE06": 4.68, "DD-PBE0": 5.32, "HISS": 5.37, "HSE06, relaxed": 4.68}, "of_which_the_images'_correction_in_r²SCAN_eV": 0.11}, {"charge": "0", "starting_structures": "38, of which 4 gave electrons to the conduction band", "trapped_electrons": {"of_the_highest_filled_level": "Ga with 3 O has 19% (and gains 0.62 e), Ga with 3 O has 17% (and gains 0.59 e)", "closest_of_those_metals": "Ga–Ga at 2.65 Å, against 3.50 in the perfect film"}, "film's_change": {"furthest_move": "Ga by 0.43 Å"}, "atoms_within_3.5_Å_xyz": "Ga -0.36 1.22 -0.64; Ga 1.31 -0.68 0.16; Zn -1.41 -1.48 0.59; O 0.36 -2.28 0.53; O 2.14 0.34 1.60; O -2.54 -0.71 -0.94; O -2.09 1.86 0.06; O -0.90 1.11 -2.43; O 0.51 2.80 -0.23; O -0.09 -1.67 -2.42; O -2.39 -0.14 1.88; Zn 1.27 2.32 1.54; Ga -1.58 -0.60 -2.56; O 0.15 1.29 2.97; O 2.95 -1.56 -0.38; Ga -3.39 0.51 0.26", "trapped_electrons'_Kohn–Sham_level_eV": {"r²SCAN": -1.82, "HSE06": -2.62, "DD-PBE0": -3.82, "HISS": -3.3, "HSE06, relaxed": -2.63}, "formation_energy_eV": {"r²SCAN": 3.9, "HSE06": 3.73, "DD-PBE0": 3.89, "HISS": 4.21, "HSE06, relaxed": 3.73}, "a_lower_form_one_hop_away": {"hop": "the vacancy moves", "barrier_in_r²SCAN_eV": 2.05, "formation_energy_eV": {"r²SCAN": 3.65, "HSE06": 3.53, "DD-PBE0": 3.65, "HISS": 3.89, "HSE06, relaxed": 3.52}}}], "level_(+2/0)_from_the_conduction_edge_eV": {"r²SCAN": -0.34, "HSE06": -0.58, "DD-PBE0": -1.09, "HISS": -0.83, "HSE06, relaxed": -0.6}, "that_level_with_the_lower_forms_one_hop_away_eV": {"r²SCAN": -0.15, "HSE06": -0.4, "DD-PBE0": -0.94, "HISS": -0.76, "HSE06, relaxed": -0.42}, "stable_charge_at_the_conduction_edge,_before_any_hop": {"r²SCAN": "0", "HSE06": "0", "DD-PBE0": "0", "HISS": "0", "HSE06, relaxed": "0"}, "those_methods_agree_on_it": true, "levels_with_every_charge_at_the_chosen_site_eV": {"(+2/+1)": {"r²SCAN": -0.05, "HSE06": -0.22, "DD-PBE0": -0.74, "HISS": -0.5, "HSE06, relaxed": -0.25}, "(+1/0)": {"r²SCAN": -0.64, "HSE06": -0.94, "DD-PBE0": -1.43, "HISS": -1.16, "HSE06, relaxed": -0.95}}, "correlation_energy_U_there,_the_second_electron's_level_less_the_first's_eV": {"r²SCAN": -0.59, "HSE06": -0.72, "DD-PBE0": -0.7, "HISS": -0.67, "HSE06, relaxed": -0.7}, "notes": ["At charge +2, the film doesn't go back once the defect is undone, but in r²SCAN stays 0.12 eV over where it began."], "note_on_the_runs": "A run of rough relaxations has up to four, with the time of all and the steps of the longest.", "run_times": ["rough r²SCAN relaxations of a search, in our DFT code, 31 runs (167 to 168 atoms): 62 to 1,681 s each on 4 vCPUs (AMD EPYC, Intel Xeon).", "relaxations with a learned potential, and not DFT, 2 runs (167 atoms): 6 to 7 s each on one shared H100.", "r²SCAN relaxation and single point, in our DFT code, 5 runs (167 to 168 atoms): 154 to 569 s each on 8 vCPUs (AMD EPYC, Intel Xeon).", "single points in HSE06, DD-PBE0, HISS, with the search for lower states, in our DFT code, 4 runs (167 to 168 atoms): 45 to 84 s each on one H100.", "HSE06 relaxation and single point, in our DFT code, 4 runs (167 to 168 atoms): 25 to 46 s each on one H100.", "the molecule O₂ in each method, in our DFT code (2 atoms): 43 s on one H200.", "r²SCAN force constants by finite differences, in our DFT code (168 atoms): 202 s on 8 vCPUs (AMD EPYC).", "single points in r²SCAN, HSE06, DD-PBE0, HISS, with the search for lower states, in our DFT code (168 atoms): 124 s on one H100.", "single points in HSE06, with the search for lower states, in our DFT code (168 atoms): 37 s on one H100."]}